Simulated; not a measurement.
{"formula": "TlNpO(PO4)", "space_group": "C2/c", "property": "relaxed structure and formation energy", "method": {"name": "r²SCAN+U (U = 1 eV on Np)", "program": "dft", "known_error": "On 18 oxides and halides of Np and Pu in our tests, each left out of the fit of its elements' energies, it missed measured formation enthalpies by 0.04 eV per atom on average, but, partly against estimated enthalpies, it put some halides 0.05 to 0.27 too low."}, "notes": ["A learned potential took the relaxation's first steps, and DFT finished it. No distortion of lower symmetry was looked for, except any that an order of spins or orbitals brings, so the crystal may be unstable against one.", "The values with spin–orbit coupling rest on a further run, with no atom moved and the spins started along c. All the others leave it out.", "The hull is built from a list of measured and predicted phases of these elements, in the same method. Most of those were relaxed by a learned potential and then loosely by DFT, which in a few left the potential's cell as it was.", "The energies of the metals with a U, and of O₂, F₂ and Cl₂, each have a shift that is fitted to measured formation enthalpies.", "A label such as O1 counts that element's sites, in the structure's order.", "The formation energy is relative to hcp Tl, Np's fitted energy, black P (measured enthalpies usually start from red P or else from white P, which lies higher) and O₂'s fitted energy.", "Our list of phases has no other structure of this formula, so none was compared.", "The moments on neptunium are the spins alone, without the orbital moment, which opposes the spin and is usually as large or larger. The real moments on neptunium, and their order, may be quite different, or they may vanish.", "Neptunium has no stable isotope, so this crystal is radioactive.", "The formation energy isn't corrected for spin–orbit coupling.", "In our tests on NpO₂ and PuO₂, the gap in r²SCAN+U was 0.9 to 1.4 eV too narrow (against the measured gaps in McCleskey et al., J. Appl. Phys. 113, 013515, 2013).", "With spin–orbit coupling a gap in r²SCAN+U is usually too narrow, so it needn't be nearer the real one than the gap without.", "r²SCAN+U can choose the wrong magnetic order, or give one to a crystal that really has none."], "caution": "Some of these results are doubtful; see the notes after them.", "structure": {"cell": {"a": 7.329, "b": 9.809, "c": 7.943, "beta": 116.52}, "sites": [["Tl", "4e", 0, 0.334, 0.25], ["Np", "4a", 0, 0, 0], ["P", "4e", 0, 0.6897, 0.25], ["O", "4e", 0, 0.0711, 0.25], ["O", "8f", 0.0774, 0.218, 0.636], ["O", "8f", 0.1752, 0.402, 0.885]], "relaxed_in": "r²SCAN+U (U = 1 eV on Np)", "before_relaxation": {"source": "a calculated one from the Alexandria database", "space_group": "C2/c", "cell": {"a": 7.387, "b": 9.838, "c": 8.001, "beta": 115.83}, "sites": [["Tl", "4e", 0, 0.3341, 0.25], ["Np", "4a", 0, 0, 0], ["P", "4e", 0, 0.6883, 0.25], ["O", "4e", 0, 0.0627, 0.25], ["O", "8f", 0.0721, 0.2192, 0.6309], ["O", "8f", 0.1761, 0.4047, 0.8792]]}}, "values": {"formation_energy_eV_per_atom": -2.662, "energy_above_hull_meV_per_atom": 49, "band_gap_eV": 1.84, "gap_is_direct": false, "least_direct_gap_eV": 1.85, "density_g_per_cm3": 7.18, "volume_Å3_per_atom": 15.97, "magnetic_order": "ferromagnetic", "kind_of_order_is_decided_in_this_method": false, "net_moment_μB_per_formula_unit": 3.0, "band_gap_with_spin_orbit_eV": 1.72, "dimensions_of_bonding": 3, "is_polar": false, "nearest_neighbours_Å": {"P–O": 1.54, "Np–O": 2.1, "Tl–O": 2.58}, "neighbours": {"Tl": "7 O at 2.58 to 3.08 Å", "Np": "6 O (2 at 2.10, 2 at 2.34 and 2 at 2.35 Å) [NpO₆ octahedron, uneven bonds, angles 78 to 102°]", "P": "4 O (2 at 1.54 and 2 at 1.56 Å)", "O1": "2 Np at 2.10 Å (141° apart) and 1 Tl at 2.58 Å", "O2": "1 P at 1.56 Å, 1 Np at 2.35 Å and 2 Tl at 2.86 and 3.08 Å", "O3": "1 P at 1.54 Å, 1 Np at 2.34 Å and 1 Tl at 2.88 Å"}, "shortest_distances_of_other_pairs_Å": {"Tl–Np": 3.68, "Np–Np": 3.97}, "lowest_mixture_of_other_formulas": [{"formula": "Np2O(PO4)2", "space_group": "Cmce", "share_of_atoms": 0.542, "formation_energy_eV_per_atom": -3.08, "structure_is_by_analogy": true}, {"formula": "Tl3PO4", "space_group": "P6_3", "share_of_atoms": 0.333, "formation_energy_eV_per_atom": -1.754, "structure_is_from": "the Materials Project"}, {"formula": "NpO2", "space_group": "Fm-3m", "share_of_atoms": 0.125, "formation_energy_eV_per_atom": -3.662, "structure_is_from": "the Materials Project"}], "energy_above_that_mixture_meV_per_atom": 49}, "notes_on_the_results": {"notes": ["Through its 7 O, Tl shares edges with 2 Tl, 4 Np and 1 P, and corners with 4 P. Through its 6 O, Np shares edges with 4 Tl, and corners with 2 Np (Np–O–Np 141°) and 4 P. Through its 4 O, P shares an edge with 1 Tl, and corners with 4 Tl and 4 Np.", "The magnetic order is undecided, since the lowest states are too close to rank with confidence.", "Occupations of the f shells' natural orbitals, out of 1 for each spin, with U = 1 eV on Np: Np, majority 1.00, 0.99 × 2, 0.22, 0.10, 0.09, 0.00 and minority 0.16, 0.08, 0.07, 0.04, 0.03, 0.02, 0.00. These 5f orbitals are found without spin–orbit coupling, which would mix them, so the real states are combinations of them.", "The electrons with a U may settle in several states, and this is the lowest that a search found in this cell.", "The band gap is indirect, from the zone-boundary point k = (0, 1, 0) to the zone-boundary point k = (0.5, 0.5, 0). Both edges of the gap belong to the majority spin. The least direct gap within one spin lies at the zone-boundary point k = (0.5, 0.5, 0). Here k is in the reciprocal axes of the conventional cell."]}, "run_times": {"relaxation_and_ground_state": ["The learned potential PET-OMat, first guess at the structure, which DFT may not use (16 atoms): 9 s on 4 vCPUs (AMD EPYC).", "r²SCAN+U single point, 11 runs (16 atoms): from 25 s (3×3×3 k-mesh, spin-polarised, light settings) to 3.6 min (45 k-points, spin-polarised) on 4 vCPUs, summing to 12 min.", "r²SCAN+U single point, 10 runs (spin-polarised): from 29 s (32 atoms, 16 k-points, light settings) to 3.2 min (32 atoms, 90 k-points) on 16 vCPUs (Intel Xeon), summing to 14 min.", "r²SCAN+U search for the lowest filling of the orbitals, 2 runs (16 atoms, 12 k-points, spin-polarised, light settings): 31 to 70 s each on 4 vCPUs (Intel Xeon).", "r²SCAN+U relaxation (16 atoms, 45 k-points, spin-polarised, 9 steps): 2.5 min on 16 vCPUs (Intel Xeon).", "r²SCAN+U single point with band energies, 2 runs (16 atoms, 180 k-points, spin-polarised): 37 s (bands at 60 k-points) and 77 s (bands at 107 k-points) on 16 vCPUs (Intel Xeon).", "r²SCAN+U single point with band energies (16 atoms, 30 k-points, bands at 15 k-points, spin-polarised): 67 s on 4 vCPUs (Intel Xeon).", "r²SCAN+U+SOC single point with band energies, 2 runs (16 atoms, 30 k-points): 1.8 min (bands at 15 k-points) and 11 min (with a search for the band edges over many further k-points) on 16 vCPUs (Intel Xeon).", "Together these used 9.3 vCPU-hours."]}}